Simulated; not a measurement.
{"formula": "BiVO4", "space_group": "I4_1/amd", "property": "relaxed structure and ground state", "method": {"name": "r²SCAN+D4", "program": "dft", "in_general": "The crystal is relaxed with density functional theory in a plane-wave PAW code, using r²SCAN+D4, with spin. That is r²SCAN, a meta-GGA functional, with the D4 correction for dispersion forces. DFT starts from a learned potential's guess (PET-MAD or PET-OMat) where that lies near the starting structure, and from the starting structure too where the guess goes far. A few collinear magnetic orders are tried wherever a moment survives, and the relaxation keeps the starting symmetry unless such an order lowers it. All this is at 0 K, for perfectly ordered crystals, without zero-point energy, spin–orbit coupling or a Hubbard U. D4 adds an attraction between pairs of atoms, whose strength goes by their elements, their numbers of neighbours and their estimated charges, and a term for triples. For many elements the pairs' strength can change abruptly with the number of neighbours, which put steps of up to 40 meV per atom in the energies of their measured crystals as we scaled the cells. Such steps turned up with Be, Na, Mg, K, Ca, Cr, Mn, Fe, Co, Ni, Rb, Sr, Tc, Ru, Pd, In, Sn, Cs, Ba, Eu, Re, Os, Tl and Pb, though seldom with some of them. Smaller ones, of up to about 7 meV per atom, also turned up with some of the other elements, most often Mo and W.", "caveats": ["Spin–orbit coupling, which is left out, may narrow this gap. In our tests on 266 insulators with bismuth, pooled over methods from PBE and r²SCAN to hybrids and G₀W₀, it took 0.45 eV off the gap in the median, and up to 1.7."]}, "values": {"volume_Å3_per_atom": 14.21, "density_g_per_cm3": 6.31, "formation_energy_eV_per_atom": -2.157, "band_gap_eV": 2.83, "least_direct_gap_eV": 2.83, "magnetic_order": "none"}, "structure": {"origin_choice": 2, "cell": {"a": 7.279, "c": 6.435}, "sites": [["Bi", "4a", 0, 0.75, 0.125], ["V", "4b", 0, 0.25, 0.375], ["O", "16h", 0, 0.0685, 0.206]], "relaxed_in": "r²SCAN+D4", "starting_structure": "a measured one from the Crystallography Open Database", "before_relaxation": {"space_group": "I4_1/amd", "origin_choice": 2, "cell": {"a": 7.303, "c": 6.584}, "sites": [["Bi", "4a", 0, 0.75, 0.125], ["V", "4b", 0, 0.25, 0.375], ["O", "16h", 0, 0.072, 0.208]]}}, "measured": ["Measured at an unlisted temperature: a = 7.303 Å and c = 6.584 Å (Neues Jahrbuch für Mineralogie, Monatshefte, page 151, 1981; COD 9011741). The relaxed volume is 2.9% smaller. In the measured cell, the relaxed fractional coordinates put every atom within 0.03 Å of its measured place."], "notes_on_the_results": {"notes": ["Relaxed BiVO₄: space group I4_1/amd, 12 atoms in the primitive cell, 14.21 Å³ per atom, 6.31 g/cm³", "Neighbours: Bi has 8 O (4 at 2.38 and 4 at 2.51 Å) [distorted BiO₈ triangular dodecahedron]. V has 4 O at 1.71 Å [VO₄ tetrahedron, angles 101 to 114°]. O has 1 V at 1.71 Å and 2 Bi at 2.38 and 2.51 Å. The shortest Bi–V distance is 3.22 Å, Bi–Bi 3.98 Å and V–V 3.98 Å.", "Formation energy: −2.157 eV per atom, from rhombohedral Bi (space group R-3m), bcc V (space group Im-3m) and O₂ molecules.", "Magnetism: no moments survive from a start with parallel spins.", "Band gap (r²SCAN+D4): 2.83 eV, direct, at a point near k = (0.02, 0, 0.66). Spin–orbit coupling, which is left out, may narrow this gap. In our tests on 266 insulators with bismuth, pooled over methods from PBE and r²SCAN to hybrids and G₀W₀, it took 0.45 eV off the gap in the median, and up to 1.7. Here k is in the reciprocal axes of the conventional cell."]}, "run_times": {"this_calculation": ["r²SCAN+D4 single point, 2 runs (12 atoms): 9 s (4×4×4 k-mesh, spin-polarised) and 16 s (6×6×6 k-mesh) on 4 vCPUs (Intel Xeon).", "r²SCAN+D4 relaxation (12 atoms, 4×4×4 k-mesh, 6 steps): 6 s on 4 vCPUs (Intel Xeon 6975P-C).", "r²SCAN+D4 single point with band energies, 3 runs (12 atoms, 4×4×4 k-mesh): from 5 s (bands at 17 k-points) to 27 s (bands at 32 k-points) on 4 vCPUs (Intel Xeon), summing to 40 s.", "Together these used 4.7 vCPU-minutes."]}}